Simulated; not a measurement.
{"formula": "MnFe2O4", "space_group": "Fd-3m", "property": "relaxed structure and ground state", "method": {"name": "vdW-DF2", "program": "VASP 6.6.1", "in_general": "The crystal is relaxed with density functional theory in VASP, a plane-wave PAW code, using vdW-DF2, a nonlocal van der Waals functional, with spin. DFT starts from a learned potential's guess (PET-MAD or PET-OMat) where that lies near the starting structure, and from the starting structure too where the guess goes far. A few collinear magnetic orders are tried wherever a moment survives, and the relaxation keeps the starting symmetry unless such an order lowers it. All this is at 0 K, for perfectly ordered crystals, without zero-point energy, spin–orbit coupling or a Hubbard U. VASP gives the energies, forces and stresses, and our own optimiser moves the atoms and the cell, with the stress corrected for the finite cutoff.", "caveats": ["This functional's exchange is a GGA's, which makes a magnetic insulator's gap far too narrow, or closes it. In our test rev-vdW-DF2 gave NiCl₂ 1.0 eV, where HSE06 gave 4.2.", "The ground state's runs didn't search the filling of the open d or f shell, so a state of lower energy, perhaps with a gap, may have been missed.", "It is calculated as a normal spinel, with all the Mn on the tetrahedral sites. Real samples are partly inverted."]}, "notes": ["This functional's exchange is a GGA's, which makes a magnetic insulator's gap far too narrow, or closes it. In our test rev-vdW-DF2 gave NiCl₂ 1.0 eV, where HSE06 gave 4.2."], "values": {"volume_Å3_per_atom": 11.35, "density_g_per_cm3": 4.82, "formation_energy_eV_per_atom": -1.652, "band_gap_eV": 0.0, "magnetic_order": "ferrimagnetic", "net_spin_moment_μB_per_formula_unit": 5.0, "largest_atomic_spin_moment_μB": 3.61}, "structure": {"origin_choice": 2, "cell": {"a": 8.599}, "sites": [["Mn", "8a", 0.125, 0.125, 0.125], ["Fe", "16d", 0.5, 0.5, 0.5], ["O", "32e", 0.2553, 0.2553, 0.2553]], "relaxed_in": "vdW-DF2", "starting_structure": "a measured one from the Crystallography Open Database", "before_relaxation": {"space_group": "Fd-3m", "origin_choice": 2, "cell": {"a": 8.498}, "sites": [["Mn", "8a", 0.125, 0.125, 0.125], ["Fe", "16d", 0.5, 0.5, 0.5], ["O", "32e", 0.2639, 0.2639, 0.2639]]}}, "measured": ["The calculation began from the structure of COD 1528316 (Antic et al., The Journal of Physical Chemistry B, 2004)."], "notes_on_the_results": {"notes": ["Relaxed MnFe₂O₄: space group Fd-3m, 14 atoms in the primitive cell, 11.35 Å³ per atom, 4.82 g/cm³", "Neighbours: Mn has 4 O at 1.94 Å [MnO₄ tetrahedron]. Fe has 6 O at 2.10 Å [FeO₆ octahedron]. O has 1 Mn at 1.94 Å and 3 Fe at 2.10 Å. The shortest Fe–Fe distance is 3.04 Å, Mn–Fe 3.56 Å and Mn–Mn 3.72 Å.", "Formation energy: −1.652 eV per atom, from antiferromagnetic γ-Mn (space group I4/mmm, not its usual form), ferromagnetic bcc Fe (space group Im-3m) and O₂ molecules.", "Magnetism: ferrimagnetic, with a net moment of 5.00 μB per formula unit (μ₀M = 0.733 T). Spins are parallel out to 3.04 Å, and opposed in all of the Fe–Mn pairs at 3.56 Å and in none of the Mn–Mn pairs at 3.72 Å. The moments within atomic spheres, whose radii are about 0.4 of each atom's shortest bond and so grow with it, are Mn −3.13, Fe 3.61, O 0.23 μB.", "This is the lowest state found from ten collinear starts. On the structure relaxed from parallel spins, rougher runs with fewer k-points give the states these energies in meV per Mn or Fe atom, by the share of pairs that are opposed: this order (none of Fe–Fe at 3.04 Å, all of Fe–Mn at 3.56 Å and none of Mn–Mn at 3.72 Å), 0; half of Fe–Fe at 3.04 Å, 3/4 of Fe–Mn at 3.56 Å and none of Mn–Mn at 3.72 Å, +76; 2/3 of Fe–Fe at 3.04 Å, half of Fe–Mn at 3.56 Å and half of Mn–Mn at 3.72 Å, +154. Some spins of a parallel start turned over by themselves, so there is no relaxed parallel state to compare with. The list leaves out further states, from +155 up.", "Band gap (vdW-DF2): none, as the valence and conduction bands overlap, by at least 0.08 eV. The density of states at the Fermi level, averaged over about 0.1 eV, is 0.26 per eV per atom. Its spin polarisation is 100%, in favour of the minority spin. It is a half-metal: the majority spin has a gap of 2.15 eV, with the Fermi level 0.23 eV above the gap's lower edge."]}, "run_times": {"this_calculation": ["VASP, vdW-DF2 single point, 13 runs (14 atoms, spin-polarised): from 46 s (3×3×3 k-mesh, light settings) to 5.0 min (5×5×5 k-mesh) on 16 vCPUs, summing to 35 min.", "VASP, vdW-DF2 single point, 2 runs (28 atoms, spin-polarised, light settings): 4.4 min (64 k-points) and 6.6 min (54 k-points) on 32 vCPUs (AMD EPYC).", "The learned potential PET-OMat, finite-difference Hessian to precondition DFT's relaxation, 2 runs (14 atoms): 8 to 15 s each on 4 vCPUs.", "VASP, vdW-DF2 relaxation, 2 runs (14 atoms, 5×5×5 k-mesh, spin-polarised): 35 min (8 steps) and 60 min (24 steps) on 16 vCPUs (Intel Xeon).", "VASP, vdW-DF2 single point with band energies (14 atoms, 7×7×7 k-mesh, bands at 207 k-points, spin-polarised): 23 min on 16 vCPUs (Intel Xeon).", "Together these used 47 vCPU-hours."]}}